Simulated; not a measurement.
{"formula": "V2W", "space_group": "Fd-3m", "property": "orbital make-up of the electronic states", "method": {"name": "r²SCAN, with Löwdin's projections of the states", "program": "our DFT code", "known_error": "In our tests on 61 crystals, our DFT code and VASP agreed within 0.05 eV on a centre and 1 point on a share nine times in ten, but another choice of orbitals often changes a share by 10 to 60% of itself, and typically moves a centre by 0.1 eV, or by 0.3 for an early metal's d and 0.7 for a metal's p."}, "notes": ["Our DFT code projects the states on free atoms' orbitals, made orthogonal by Löwdin's method, and our own script averages over energy, so counts and shares are approximate.", "A shell's centre is the mean energy of the middle 80% of its filled states, over all its element's atoms, and its marks are the means around their 10% and 90% points. Its count includes its share of the bonds, so a formally empty shell has one too.", "Energies are from the Fermi level, and states are counted down to −17 eV. A shell may have gaps between its marks, so its centre is a mean and needn't be a level. Weight in a distant band can pull a mark far out, and the centre too.", "Densities of states are of both spins, and are converged to about 5%, except beside narrow peaks and in dips. Those at the Fermi level are averaged over about 0.1 eV, so beside a steep edge they take in its tail.", "The rest of the states lies in shells that aren't named, such as most elements' outer s, or in no orbital, as between the atoms. Most metals' empty p shells aren't projected on, so their neighbours' counts and shares take in part of that weight.", "These states are calculated without spin–orbit coupling, which would split W 5d."], "caution": "The crystal's structure or ground state is in some doubt; see the notes after the results.", "structure": {"origin_choice": 2, "cell": {"a": 6.961}, "sites": [["V", "16c", 0, 0, 0], ["W", "8b", 0.375, 0.375, 0.375]], "relaxed_in": "r²SCAN", "starting_structure": "a calculated one from the Open Quantum Materials Database"}, "values": {"filled_shells": {"V 3d": {"electrons_per_atom": 4.0, "centre_eV": -1.9, "lower_mark_eV": -3.9, "upper_mark_eV": -0.7}, "W 5d": {"electrons_per_atom": 4.9, "centre_eV": -2.44, "lower_mark_eV": -4.2, "upper_mark_eV": -1.2}}, "states_at_the_fermi_level_per_eV_per_atom": 0.48, "mean_states_per_eV_per_atom_in_ranges_from_the_fermi_level": {"−1.5 to 0 eV": 1.08, "−0.3 to 0 eV": 0.47, "0 to 0.3 eV": 0.58, "0 to 1.5 eV": 1.02}, "shares_at_the_fermi_level_percent": {"V 3d": 66, "W 5d": 25, "the rest": 9}, "states_at_the_fermi_level_per_eV_per_atom_of_its_element": {"V 3d": 0.48, "W 5d": 0.36}}, "ground_state": {"method": "r²SCAN", "program": "our DFT code", "energy_above_hull_meV_per_atom": 8, "magnetic_order": "none"}, "notes_on_the_results": {"notes": ["Within 1.5 eV of the Fermi level the density of states, per eV and atom and averaged over about 0.1 eV, is highest (2.16) at −1.25 eV. It stays above half of that from −2.63 to −0.78 eV, which reaches beyond those 1.5 eV. Within 1.5 eV of the Fermi level it is lowest (0.28) at −0.50 eV.", "The remaining notes are on the crystal's structure and ground state.", "Another structure of this formula, one from Alexandria in space group P-3m1, lies 8 meV per atom below the crystal."]}, "run_times": {"this_property": ["Our DFT code, r²SCAN single point with density of states (6 atoms, 9×9×9 k-mesh, 16×16×16 k-mesh for the density of states): 16 s on 4 vCPUs (AMD EPYC)."]}}